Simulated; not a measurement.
{"formula": "BaAuAl2Si", "space_group": "I4mm", "property": "Mössbauer parameters", "of": {"nucleus": "197Au"}, "method": {"name": "r²SCAN", "program": "dft", "known_error": "Those of linear gold(I) were 11 to 38% too small, and those of square-planar gold(III) up to 1.9 mm/s off, most of all where the measured one is near zero."}, "notes": ["Spin–orbit coupling is left out, which can move the gradients at and beside Au. In our tests it moved some heavy elements' by next to nothing, and Bi's in Bi₂Se₃ by over half.", "The line was fitted to shifts from −1.47 to +2.45 mm/s, so one outside that range may be further off."], "values": {"sites": {"Au": {"isomer_shift_mm_per_s": null, "quadrupole_splitting_mm_per_s": -0.46, "Vzz_1e21_V_per_m2": -4.29, "asymmetry": 0, "Vzz_axis": "along c (towards a neighbouring Si)"}}}, "structure": {"cell": {"a": 4.424, "c": 11.142}, "sites": [["Ba", "2a", 0, 0, 0], ["Au", "2a", 0, 0, 0.3629], ["Al", "4b", 0, 0.5, 0.2431], ["Si", "2a", 0, 0, 0.6028]], "relaxed_in": "r²SCAN", "starting_structure": "a guess, made by putting other elements into a known structure and scaling its cell"}, "ground_state": {"method": "r²SCAN", "program": "dft", "energy_above_hull_meV_per_atom": 0, "magnetic_order": "none"}, "notes_on_the_results": {"notes": ["The parameters are for atoms at rest. Velocities are for the γ ray of 77.3 keV. The splitting has the sign of eQVzz, for the ground level's tabulated quadrupole moment Q of +547 mb (Stone, IAEA, INDC(NDS)-0833, 2021).", "At Au the isomer shift comes out as +4.55 mm/s.", "By Löwdin's projections in the DFT code, Au's d orbitals hold 9.54 electrons, and dxy + dx²−y² − (dxz + dyz)/2 − dz² is 0.00, with z along the axis of Vzz. These counts move charge from anions to cations, so they compare only between sites with like neighbours, and to about 0.03 electron. A positive imbalance makes Vzz more positive, but uneven p orbitals, which aren't counted, often outweigh it.", "The isomer shift is against a source in Pt, from the density at the nucleus by a straight line that is fitted to the measured shifts of 12 sites. It misses those by nearly a fifth of their range, so the shift isn't given as a value."]}, "run_times": {"this_property": ["r²SCAN single point with electric field gradients (5 atoms, 4,000 k-points): 27 s on 4 vCPUs (Intel Xeon).", "r²SCAN single point with electric field gradients on a coarser k-mesh as a check (5 atoms, 1,600 k-points): 26 s on 4 vCPUs (Intel Xeon).", "r²SCAN single point (5 atoms, 864 k-points): 12 s on 4 vCPUs (AMD EPYC).", "Together these used 4.3 vCPU-minutes."]}}